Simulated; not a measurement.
{"step": "CH2CHCH* → C2H2* + CH2*", "face": "CoSi₂(110)", "about": "Part of a network of reactions for the thermal atomic layer deposition of CoSi2 on itself. The slab was cut from the crystal at rev-vdW-DF2's lattice (a = 5.349 Å), and is 7.6 Å thick, with its lowest 60% of atoms held and Co and Si outermost. In rev-vdW-DF2 its surface energy is 16% above that of the lowest face that was tried, (111), at chemical potentials midway between those of the film's equilibria with its two neighbouring solids. In rev-vdW-DF2's tests of this slab with Cl, CO and an adatom, a finer k-mesh than the energies' moved an energy of adsorption by up to 0.03 eV (1.8%), a wider cell (where the site was the same) by 0.02 eV (1.3%), and more held layers by 0.03 eV (1.8%), where the percentages are of those energies' mean size.", "method": "Plane-wave PAW DFT in our DFT code. rev-vdW-DF2 made the structures and vibrations, from starts that learned potentials proposed, and r²SCAN+rVV10, optB88-vdW and RPBE are single points on those structures. optB88-vdW is close kin to rev-vdW-DF2, so their agreement shows little, and RPBE has no dispersion, so it binds large fragments too weakly. A star marks what is adsorbed. Each fragment is alone in its cell on a clean face, where a film that grows is crowded and rough. Energies are electronic, with no zero-point energy unless they say so. The slab is Co30Si60, with its lowest 54 atoms held, in a cell of 1.21 nm² by 22.5 Å, with a dipole correction. Its k-mesh is 2×2 shifted for structures and 3×3 shifted for energies, which are extrapolated from a Gaussian smearing of 0.2 eV. Each energy had a search for lower electronic states. rev-vdW-DF2's also tested for a magnet, and the other methods have spin only where it found one. Wavenumbers are with the slab held still, so by the reduced mass the stretch of a bond to one of its atoms is too low, by up to about half where that atom is much the lighter. Reactants and products are each at their lowest found, and apart, from runs that aren't among those timed here. Atoms count as bonded within 1.22 times the sum of their covalent radii plus 0.1 Å, and hollows of different stacking aren't told apart.", "search": "The learned potential PET-MAD began 18 scans and 40 guesses with the bonds half made, and refined the lowest, which it also tried at 24 other places. Another learned potential climbed from 32 copies of the lowest tops. DFT tried 2 of the lowest paths, and a lower one may exist. Moves between sites and conformers are taken to be faster than the step. One calculator jumped between all these structures, which is the likely cause of any warning on its trajectory's energy.", "known_errors": ["Against 15 barriers of small molecules on Ru, Rh, Ir and NiAl, derived from measurements (three are those of functionals that match molecular beams, one of them RPBE), the mean absolute error was 0.41 eV (46% of the mean size) in rev-vdW-DF2, 0.50 (55%) in r²SCAN+rVV10, 0.35 (39%) in optB88-vdW and 0.16 (18%) in RPBE. On average rev-vdW-DF2 put the 7 from the gas 0.56 eV (77%) too low, the 5 splittings on the surface 0.29 eV (31%) too low and the 3 recombinations 0.28 eV (22%) too high. In rev-vdW-DF2, 29 differences between them of over 0.2 eV (0.87 on average) were 58% off, and 86% had the right sign. So rev-vdW-DF2 missed our pass mark (0.2 eV and 25%, with differences under 50% off and 85% right in sign). RPBE met it. Trends between faces are barely tested. No measured case had a halogen, a precursor or a large ligand, or was on Mo or a silicide.", "A random 162 steps were searched again on PET-MAD alone, about three times as hard and from another seed. In rev-vdW-DF2 its top was over 0.1 eV lower (about 14% of a typical barrier) in 24, and that much higher in 11. Only 10 of the lower ones were converged saddles that lead to the products, and those were at most 0.5 eV lower.", "As a test of the program alone, VASP made r²SCAN+rVV10 single points on the same structures for 1099 steps of smaller fragments without spin. Its barriers differed from our DFT code's by a mean 0.004 eV (0.6% of their mean size), and by at most 0.03."], "outcome": "The top is a saddle that was converged on DFT's forces, with a negative curvature along its mode. DFT relaxations from its two sides gave the structures before and after it. Those could stop at 0.05 eV/Å, so either may be a shelf and no true minimum.", "top_above_the_reactants_eV": {"rev-vdW-DF2": 1.23, "r²SCAN+rVV10": 1.18, "optB88-vdW": 1.28, "RPBE": 1.29, "range": "0.11 eV, 9% of their mean size (0.10 eV without RPBE)"}, "reaction_energy_eV": {"rev-vdW-DF2": 0.01, "r²SCAN+rVV10": -0.13, "optB88-vdW": 0.0, "RPBE": 0.04, "range": "0.17 eV, of values near zero (0.14 eV without RPBE)", "signs": "differ, but only by RPBE's"}, "rates": {"about": "By transition-state theory, at kT/h over the highest in free energy of the top and the two sides, with no tunnelling, diffusion or count of equivalent paths. Where two fragments meet, a constant is per site, and is to be multiplied by both coverages. The adsorbate's atoms vibrate harmonically on a rigid slab, with imaginary modes and those under 50 cm⁻¹ raised to that, which understates the entropy of what is loosely bound.", "°C": [200, 300, 400], "forward": {"rev-vdW-DF2_zero_point_change_to_the_top_eV": -0.09, "rev-vdW-DF2_prefactor_over_the_top_at_300_°C_per_s": "7.0e+12", "log10_rate_constant_per_s": {"rev-vdW-DF2": [0.6, 2.8, 4.3], "r²SCAN+rVV10": [1.1, 3.2, 4.7], "optB88-vdW": [0.0, 2.3, 4.0], "RPBE": [-0.1, 2.2, 3.9], "range": [1.2, 1.0, 0.8], "range_without_RPBE": [1.1, 0.9, 0.7]}}, "backward": {"rev-vdW-DF2_zero_point_change_to_the_top_eV": -0.02, "rev-vdW-DF2_prefactor_over_the_top_at_300_°C_per_s": "6.3e+12", "log10_rate_constant_per_s": {"rev-vdW-DF2": [-0.1, 2.2, 3.8], "r²SCAN+rVV10": [-1.0, 1.5, 3.2], "optB88-vdW": [-0.7, 1.7, 3.4], "RPBE": [-0.4, 1.9, 3.6], "range": [0.9, 0.7, 0.6], "range_without_RPBE": [0.9, 0.7, 0.6]}}}, "in_rev-vdW-DF2": {"apart": {"CH2CHCH*": "C to 1 Co and 1 Si; C to 1 Co; C to 1 Si", "CH2*": "C to 2 Si", "C2H2*": "C to 1 Co and 1 Si (×2)"}, "along_the_path": {"before": {"eV_against_the_top_on_the_structures_mesh": -0.68, "parting_C3–C5_Å": 1.56, "bonded": "C to 1 Co and 1 Si (×2); C to 1 Si"}, "top": {"eV_against_the_top_on_the_structures_mesh": 0.0, "parting_C3–C5_Å": 2.1, "bonded": "C to 1 Co and 1 Si (×2); C to 2 Si"}, "after": {"eV_against_the_top_on_the_structures_mesh": -0.41, "parting_C3–C5_Å": 2.79, "bonded": "C to 1 Co and 1 Si (×2); C to 2 Si"}}, "at_the_top": {"bonds_to_the_slab_Å": {"C1–Si(s)": [1.88], "C1–Co(s)": [2.03], "C3–Co(s)": [1.99], "C3–Si(s)": [2.0], "C5–Si(s)": [1.92, 2.13]}, "own_bonds_Å": {"C1–H2": 1.1, "C1–C3": 1.42, "C3–H4": 1.1, "C5–H6": 1.1, "C5–H7": 1.1}, "bader_charge_e": -2.11, "bader_charges_e": {"C1": -0.8, "H2": 0.05, "C3": -0.59, "H4": 0.06, "C5": -0.97, "H6": 0.08, "H7": 0.06}, "work_function_eV": {"clean": 5.09, "with_it": 4.59}, "d_band_centre_of_the_bonded_atoms_when_clean_eV": -1.17, "largest_move_of_a_slab_atom_Å": 0.14, "wavenumbers_cm-1": "247i 198 309 339 397 467 518 549 605 776 864 896 969 1079 1186 1221 1305 2965 2986 3023 3036", "structure_Å": "C1 0.00 0.00 1.51; H2 0.23 0.60 2.40; C3 0.46 -1.34 1.54; H4 0.98 -1.71 2.43; C5 -0.84 -2.99 1.46; H6 -1.42 -2.33 2.12; H7 -0.36 -3.79 2.05; Co(s) 1.38 -0.37 0.07; Si(s) -0.61 1.03 0.06; Si(s) 0.69 -2.62 0.02; Si(s) -1.92 -3.49 -0.04"}}, "run_times": ["a search for a fragment's poses with the learned potential PET-MAD (97 atoms): 794 s on 16 vCPUs (Intel Xeon).", "a search for a step's saddles with the learned potential PET-MAD (97 atoms): 909 s on 16 vCPUs (Intel Xeon).", "rev-vdW-DF2 search for a saddle and its ends in our DFT code, with the learned potential PET-MAD choosing the steps (97 atoms): 567 s on 16 vCPUs (Intel Xeon).", "rev-vdW-DF2 relaxation of a slab in our DFT code (90 atoms): 25 s on 16 vCPUs (AMD EPYC).", "rev-vdW-DF2 single point on a slab in our DFT code, with a search for lower electronic states, 3 runs (90 to 97 atoms): 28 to 221 s each on 16 vCPUs (AMD EPYC).", "r²SCAN+rVV10 single point on a slab in our DFT code, with a search for lower electronic states, 2 runs (90 to 97 atoms): 198 to 234 s each on 16 vCPUs (AMD EPYC, Intel Xeon).", "optB88-vdW single point on a slab in our DFT code, with a search for lower electronic states, 2 runs (90 to 97 atoms): 46 to 81 s each on 16 vCPUs (Intel Xeon).", "RPBE single point on a slab in our DFT code, with a search for lower electronic states, 2 runs (90 to 97 atoms): 50 to 117 s each on 16 vCPUs (Intel Xeon).", "searches for saddles and their ends with a learned potential, and not DFT (97 atoms): 17 s on one shared H100.", "rev-vdW-DF2 force constants of an adsorbate by finite differences in our DFT code, 2 runs (97 atoms): 374 to 455 s each on 16 vCPUs (AMD EPYC, Intel Xeon)."]}